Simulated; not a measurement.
{"material": "amorphous SiO₂/largely crystalline HfO₂ with an oxide layer of 50% Ge and 50% Rb, at 3.6×10¹⁴ cations/cm²", "family": "thinner and thicker dipole layers between amorphous silica and largely crystalline hafnia", "design": {"dopant": "Rb", "codopant": "Ge", "share": 50, "cations": 4}, "added_cations_1e14_per_cm2": {"Ge": 1.81, "Rb": 1.81}, "method": "Learned potentials made this structure. NEP89 quenched the two films, and PET-MAD relaxed them, and then, with every mass set to 25 u, melted the middle of the stack at 5000 K, held it at 3200 K for 4.5 ps, cooled it to 1400 K in 9 ps and then to 100 K, and relaxed it. r²SCAN at 500 eV (PAW, Γ point, dipole correction) then relaxed it for up to 12 steps, towards 0.12 eV/Å. Atoms tagged 0 stayed where the potentials put them, and those tagged 2 moved as one body. The undoped stacks' and crystalline oxides' values were calculated beforehand in the DFT code, with the same PAW files. A threshold shift is the vacuum step of a blank, which is the same stack with a layer of HfO₂, less this stack's. The blank's layer has as many cations as this one. What HSE06 adds to the blank is taken from a blank with eight. No cell was tested for whether bonds still join the silica to the hafnia.", "check_against_measurements": "At this dose the method failed its check. With La, Al and Y, mean shifts from the blank were 0.165 V off, where predicting no shift gives 0.166, though the three came out in the measured order. From the stack with no layer, which wasn't the check's zero, they were 0.05 V off. The measured values were interpolated or scaled from other doses, and the other elements and quantities are unchecked at this one. No measured shift was compared for Ge. No measured shift was compared for Rb.", "limits": "There is no silicon channel, gate metal or fixed charge, and the layer was put at the interface by hand. The potentials have no explicit long-range electrostatics. PET-MAD's energies favour large dipoles more than r²SCAN's do, so it probably exaggerates differences between layers. The slab's free faces can set its gap. The melt's height is fixed by an assumed volume for each oxide, which the added thickness mostly repeats.", "note": "This is one small glass. Its step scatters from glass to glass by 0.6 to 1.2 V, depending on the layer, so only the mean of many is a prediction. A state's shares are as the DFT code divides it among the atoms, and another division would give other shares.", "zero_of_the_shifts": "The blank only adds HfO₂ to HfO₂, which should shift nothing, yet its vacuum step lies 0.21 ± 0.05 V from that of the stack with no layer, for an unknown cause. So the zero of these shifts is unsure by about that much, and those from the blank were mostly more negative than the measured ones.", "threshold_shift_of_all_cells_V": {"mean": -0.811, "standard_error": 0.086, "cells": 125, "mean_from_the_stack_with_no_layer": -0.596}, "r2SCAN": {"vacuum_step_hafnia_less_silica_eV": -0.172, "slab_gap_eV": 4.198, "highest_filled_state_shares": {"Si": 0.0, "O": 0.95, "Hf": 0.05, "Ge": 0.0, "Rb": 0.0}, "lowest_empty_state_shares": {"Si": 0.31, "O": 0.66, "Hf": 0.01, "Ge": 0.01, "Rb": 0.01}, "threshold_shift_V": -1.691, "largest_force_left_eV_per_angstrom": 0.076, "dopants": {"Ge": {"effective_coordination_number": 3.85, "oxygen_bond_angstrom": 1.746, "share_of_its_oxygens_on_Si": 0.12, "share_of_its_oxygens_on_Hf": 0.88}, "Rb": {"effective_coordination_number": 7.77, "oxygen_bond_angstrom": 3.139, "share_of_its_oxygens_on_Si": 0.47, "share_of_its_oxygens_on_Hf": 0.59}}, "Si_O_Si_bridges": 45, "oxygens_on_one_Si": 5, "O_O_bonds": 0}, "structure_from_the_learned_potentials": {"cell_angstrom": [10.5, 10.5, 28.0], "elements": "Si O Si O O O O O O Si O O O O Si Si O Si O Si O O O O Si O Si Si O O Si O O Si Si Si O O O Si O Si O O O Si Si Si Si O O O O O O O O O O O Si Si O O Si O O Si O O O O Hf O O O O O O O O O O O Hf Hf Hf O Hf O O O O O Hf Hf O O Hf O Hf O O O Hf O O O O Hf Hf O O Hf O O O O Hf Hf O O Hf Hf O O Hf O O Hf O O O Hf Hf O O O Hf O Hf O Hf O O O Ge Rb O O O Rb Ge", "tags": "111010101100101011100001100001100000100110101101111001101110001000011100111121222112111212221112212122221211222122212111211211122111122112212222111111111", "positions_angstrom": [[5.353, 10.426, 12.698], [10.135, 1.344, 10.386], [2.771, 9.141, 12.709], [9.895, 1.526, 6.306], [6.374, 3.928, 12.176], [2.95, 8.216, 5.584], [4.156, 9.598, 11.983], [3.954, 6.67, 9.009], [8.93, 3.333, 11.942], [9.63, 1.864, 11.858], [7.539, 0.433, 5.538], [5.524, 9.154, 5.509], [3.04, 8.805, 14.281], [8.316, 4.594, 7.95], [8.021, 9.783, 11.733], [4.426, 3.384, 8.832], [3.093, 2.155, 13.23], [7.268, 4.154, 9.111], [2.024, 1.996, 10.746], [0.412, 2.685, 6.849], [1.203, 8.597, 7.496], [1.874, 0.763, 8.474], [1.94, 2.366, 6.433], [7.742, 5.155, 10.308], [9.31, 7.028, 12.69], [10.326, 4.081, 6.284], [7.068, 9.426, 5.98], [8.041, 10.284, 8.579], [0.317, 2.795, 8.478], [5.926, 8.195, 10.021], [1.91, 1.559, 12.331], [9.375, 7.399, 7.53], [2.1, 6.208, 7.079], [9.219, 7.242, 5.912], [4.06, 9.236, 6.239], [2.875, 1.327, 7.284], [0.428, 2.043, 12.828], [3.12, 4.274, 8.504], [8.546, 5.795, 5.587], [7.858, 4.548, 11.813], [5.48, 8.633, 17.064], [1.636, 7.568, 6.306], [8.871, 8.433, 12.025], [5.764, 4.244, 8.479], [7.084, 2.74, 9.998], [5.912, 2.705, 11.169], [8.265, 1.59, 6.415], [4.844, 7.983, 8.989], [1.039, 7.19, 10.794], [4.529, 3.07, 10.415], [7.804, 10.109, 10.155], [0.289, 7.352, 5.379], [3.415, 0.221, 6.24], [0.026, 6.437, 11.806], [2.138, 7.959, 11.737], [9.588, 9.929, 8.243], [8.173, 5.836, 12.769], [5.712, 1.304, 11.903], [8.71, 0.631, 12.371], [7.849, 1.303, 7.994], [10.303, 8.498, 8.293], [2.657, 5.803, 8.553], [1.639, 6.064, 9.787], [7.112, 9.356, 7.612], [8.732, 4.411, 6.406], [4.313, 8.902, 7.79], [8.168, 8.371, 5.378], [0.976, 1.706, 9.514], [1.78, 10.434, 12.548], [0.168, 8.178, 9.84], [4.19, 2.051, 7.93], [7.878, 3.098, 5.913], [4.026, 9.667, 16.017], [1.948, 3.423, 17.359], [10.393, 7.288, 17.022], [8.392, 2.323, 16.522], [0.693, 4.255, 22.621], [9.814, 3.627, 18.098], [4.194, 4.256, 22.621], [0.694, 9.505, 22.622], [9.446, 1.846, 20.612], [4.191, 0.64, 18.96], [7.553, 3.026, 18.959], [7.694, 9.504, 22.621], [7.378, 9.647, 17.137], [4.092, 4.649, 17.256], [6.106, 7.072, 18.414], [4.196, 9.504, 22.621], [2.321, 7.364, 18.466], [5.945, 9.821, 20.802], [5.943, 1.848, 20.612], [9.446, 9.821, 20.801], [3.298, 1.102, 16.306], [4.926, 0.18, 14.243], [0.604, 4.907, 17.328], [2.444, 8.354, 22.192], [4.191, 7.064, 22.559], [3.913, 4.095, 15.348], [9.445, 3.104, 22.194], [5.977, 0.711, 16.748], [4.195, 5.689, 21.091], [7.697, 4.255, 22.622], [7.697, 7.062, 22.562], [4.196, 1.814, 22.568], [9.682, 8.25, 18.718], [2.444, 4.573, 20.803], [9.381, 9.986, 17.666], [0.955, 8.676, 19.197], [9.446, 4.568, 20.799], [5.945, 3.104, 22.195], [9.446, 8.353, 22.193], [0.784, 5.914, 19.003], [0.695, 7.062, 22.566], [4.196, 0.442, 21.096], [2.439, 7.1, 20.608], [4.182, 6.287, 18.879], [0.696, 1.814, 22.567], [2.436, 5.941, 16.971], [7.655, 4.289, 17.447], [4.257, 2.255, 14.841], [2.446, 1.852, 20.613], [9.819, 7.319, 14.204], [9.256, 1.708, 18.457], [2.445, 3.106, 22.196], [0.712, 1.119, 18.856], [7.586, 8.413, 18.79], [2.571, 1.805, 18.415], [5.946, 4.572, 20.803], [5.946, 7.097, 20.61], [5.822, 1.933, 18.527], [7.755, 7.788, 16.143], [4.096, 3.218, 18.721], [7.642, 5.765, 18.886], [7.696, 0.439, 21.094], [0.694, 5.691, 21.092], [7.49, 0.57, 18.889], [5.911, 5.7, 16.953], [7.695, 1.812, 22.564], [0.696, 0.441, 21.095], [9.197, 5.183, 16.12], [7.697, 5.688, 21.092], [9.448, 7.097, 20.61], [5.945, 8.354, 22.191], [2.446, 9.825, 20.804], [6.673, 9.518, 12.572], [2.751, 8.826, 17.177], [9.182, 6.92, 15.792], [0.282, 10.171, 15.201], [6.258, 2.459, 14.476], [7.937, 10.445, 15.275], [5.901, 3.286, 17.014], [5.5, 6.301, 14.126], [7.188, 1.488, 15.54]]}, "structure_after_r2SCAN": {"cell_angstrom": [10.5, 10.5, 28.0], "elements": "Si O Si O O O O O O Si O O O O Si Si O Si O Si O O O O Si O Si Si O O Si O O Si Si Si O O O Si O Si O O O Si Si Si Si O O O O O O O O O O O Si Si O O Si O O Si O O O O Hf O O O O O O O O O O O Hf Hf Hf O Hf O O O O O Hf Hf O O Hf O Hf O O O Hf O O O O Hf Hf O O Hf O O O O Hf Hf O O Hf Hf O O Hf O O Hf O O O Hf Hf O O O Hf O Hf O Hf O O O Ge Rb O O O Rb Ge", "tags": "111010101100101011100001100001100000100110101101111001101110001000011100111121222112111212221112212122221211222122212111211211122111122112212222111111111", "positions_angstrom": [[5.25, 10.364, 12.562], [10.106, 1.321, 10.365], [2.695, 9.106, 12.566], [9.895, 1.526, 6.306], [6.331, 3.887, 12.122], [2.95, 8.216, 5.584], [4.079, 9.522, 11.806], [3.954, 6.67, 9.009], [8.894, 3.296, 11.935], [9.591, 1.824, 11.844], [7.539, 0.433, 5.538], [5.524, 9.154, 5.509], [2.924, 8.73, 14.121], [8.316, 4.594, 7.95], [7.95, 9.758, 11.702], [4.426, 3.384, 8.832], [3.075, 2.098, 13.154], [7.265, 4.138, 9.105], [1.982, 2.033, 10.721], [0.412, 2.685, 6.849], [1.203, 8.597, 7.496], [1.874, 0.763, 8.474], [1.94, 2.366, 6.433], [7.743, 5.125, 10.3], [9.217, 6.994, 12.596], [10.326, 4.081, 6.284], [7.068, 9.426, 5.98], [8.041, 10.284, 8.579], [0.317, 2.795, 8.478], [6.023, 8.104, 9.93], [1.874, 1.539, 12.29], [9.375, 7.399, 7.53], [2.1, 6.208, 7.079], [9.219, 7.242, 5.912], [4.06, 9.236, 6.239], [2.875, 1.327, 7.284], [0.387, 1.995, 12.81], [3.12, 4.274, 8.504], [8.546, 5.795, 5.587], [7.813, 4.502, 11.802], [5.188, 8.518, 16.836], [1.636, 7.568, 6.306], [8.803, 8.4, 11.925], [5.764, 4.244, 8.479], [7.064, 2.715, 9.962], [5.884, 2.657, 11.127], [8.265, 1.59, 6.415], [4.862, 7.967, 8.975], [0.969, 7.129, 10.751], [4.502, 3.073, 10.404], [7.759, 10.125, 10.134], [0.289, 7.352, 5.379], [3.415, 0.221, 6.24], [-0.076, 6.37, 11.721], [2.069, 7.885, 11.666], [9.588, 9.929, 8.243], [8.082, 5.812, 12.736], [5.66, 1.204, 11.727], [8.655, 0.597, 12.348], [7.849, 1.303, 7.994], [10.303, 8.498, 8.293], [2.657, 5.803, 8.553], [1.596, 6.026, 9.746], [7.112, 9.356, 7.612], [8.732, 4.411, 6.406], [4.313, 8.902, 7.79], [8.168, 8.371, 5.378], [0.953, 1.697, 9.509], [1.719, 10.402, 12.398], [0.138, 8.164, 9.825], [4.19, 2.051, 7.93], [7.878, 3.098, 5.913], [3.788, 9.626, 15.849], [1.66, 3.373, 17.097], [10.011, 7.14, 16.846], [8.126, 2.205, 16.252], [0.363, 4.134, 22.328], [9.479, 3.536, 17.821], [3.865, 4.134, 22.328], [0.364, 9.383, 22.329], [9.116, 1.724, 20.319], [3.877, 0.515, 18.664], [7.178, 2.934, 18.622], [7.365, 9.382, 22.328], [7.092, 9.521, 16.871], [3.685, 4.573, 17.0], [5.781, 6.943, 18.139], [3.866, 9.382, 22.328], [1.984, 7.274, 18.183], [5.615, 9.7, 20.509], [5.613, 1.727, 20.319], [9.116, 9.699, 20.508], [3.057, 1.071, 16.128], [4.763, 0.112, 14.077], [0.253, 4.816, 17.046], [2.114, 8.232, 21.899], [3.861, 6.942, 22.266], [3.629, 4.077, 15.071], [9.116, 2.983, 21.901], [5.73, 0.59, 16.424], [3.865, 5.567, 20.798], [7.367, 4.133, 22.329], [7.367, 6.941, 22.269], [3.866, 1.693, 22.275], [9.35, 8.166, 18.512], [2.114, 4.452, 20.51], [9.065, 9.871, 17.416], [0.642, 8.575, 18.924], [9.116, 4.447, 20.506], [5.615, 2.982, 21.902], [9.116, 8.232, 21.9], [0.486, 5.782, 18.727], [0.365, 6.941, 22.273], [3.866, 0.32, 20.803], [2.109, 6.978, 20.315], [3.839, 6.179, 18.572], [0.366, 1.692, 22.274], [2.069, 5.879, 16.661], [7.286, 4.18, 17.119], [4.216, 2.25, 14.815], [2.117, 1.73, 20.32], [9.713, 7.294, 14.104], [8.945, 1.618, 18.179], [2.115, 2.984, 21.903], [0.395, 1.039, 18.532], [7.262, 8.279, 18.502], [2.262, 1.724, 18.13], [5.616, 4.45, 20.51], [5.616, 6.975, 20.317], [5.489, 1.803, 18.228], [7.401, 7.664, 15.821], [3.794, 3.122, 18.458], [7.32, 5.64, 18.579], [7.366, 0.317, 20.801], [0.364, 5.569, 20.799], [7.167, 0.464, 18.602], [5.584, 5.544, 16.69], [7.365, 1.691, 22.271], [0.366, 0.32, 20.802], [8.832, 5.073, 15.813], [7.367, 5.566, 20.799], [9.118, 6.975, 20.317], [5.615, 8.232, 21.898], [2.116, 9.704, 20.511], [6.581, 9.458, 12.485], [2.453, 8.761, 16.921], [8.853, 6.818, 15.563], [0.14, 10.022, 15.085], [6.164, 2.353, 14.179], [7.759, 10.265, 15.013], [5.488, 3.094, 16.628], [5.142, 6.308, 13.903], [7.036, 1.312, 15.216]]}, "run_times": ["melt and quench of 2 cells with the learned potential PET-MAD, 64 runs (153 atoms): 1,929 to 5,661 s each on 4 vCPUs (AMD EPYC, Intel Xeon).", "r²SCAN relaxation, 128 runs (153 atoms): 96 to 841 s each on 16 vCPUs (AMD EPYC, Intel Xeon).", "HSE06 single point, 4 runs (153 atoms): 446 to 728 s each on 16 vCPUs (AMD EPYC, Intel Xeon)."]}